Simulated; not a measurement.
{"what": "Modifying a surface, as before an etch: O replaced by 2 Cl, on bare monoclinic ZrO₂(-111)", "coverage": "2 exchanges in the cell, which is 1.5 per nm², or 2/3 for each (1×1) cell of the unreconstructed face", "series": "The coverage changes, through 1, 2, 4, 7 and 9 in the cell.", "method": "Plane-wave PAW DFT in our DFT code, with a smooth cutoff centred on 570 eV, a Γ-centred 2×2 mesh, a dipole correction, and Gaussian smearing of 0.02 eV, extrapolated to zero. Slabs and gases were relaxed in r²SCAN+rVV10. RPBE, rev-vdW-DF2 and HSE06 are single points on the r²SCAN+rVV10 structures and lattice, and of those only rev-vdW-DF2 has dispersion. The cell keeps the untreated lattice, so a modified layer can be strained. Energies have no zero-point, thermal or spin–orbit terms, and none is a barrier. Each slab's energy had a search for lower electronic states, spin-polarised ones included (a lighter one in HSE06). Each gas is the lowest of a few shapes, in each functional's own lowest spin, which needn't be the measured ground state.", "starting_surface": "Zr₃₆O₇₂, over 133.1 Å². The slab was cut from the bulk crystal, with 3 trilayers, of which the lowest is held. Its back is bare and relaxed.", "search": "Basin hopping with short anneals, on the learned potentials PET-MAD-XS and PET-MAD-S (1.6), which have no spin, tried 5,888 structures, with the added atoms on the surface, in its bonds and beneath it. The lowest structures on like materials, at a lower coverage (repeated at other sites) and with other added elements were also tried here, first on a learned potential. The surface's own atoms could move, but none was added or lost beyond the exchange, which fixes only the net composition. A structure didn't count if a molecule had come off, if two like added atoms had bonded, if one lay among the held atoms, or if it stood over 6 Å above the starting top. DFT calculated 16 of them and relaxed 4, with PET-MAD-S choosing the optimiser's steps. The lowest in this cell needn't be the real surface's form, nor one that it can reach.", "known_errors": "This surface's values haven't been checked against measurements. On elemental metals, r²SCAN+rVV10 overbound 14 measured adatoms by a mean 12% of their bonds (0.41 eV), and RPBE erred by 5%. Against nine measured enthalpies of reactions among main-group gases, the bare electronic energies were off by a mean 2% (0.16 eV) in r²SCAN+rVV10, 8% in RPBE, 5% in rev-vdW-DF2 and 2% in HSE06. Against four of tungsten's fluorides, which also lack spin–orbit coupling, r²SCAN+rVV10 overbound by a mean 7% (0.9 eV). Removal energies haven't been checked against measurements, and aren't etch rates. They can jump by several eV between coverages, with how well the hole heals. Of about 1,600 whose remaining atoms another calculation also reached, a fifth were over 10% lower with the rest in its lowest known form. RPBE's removal energies can be far below the others'. In one test each on Si, TiN and HfO₂, relaxing the slabs in RPBE at its own volume raised them by 1, 5 and 19% (up to 0.65 eV), which closed under a fifth of that difference. A second search, twice as hard and from another seed, ended over 0.05 eV a cell above or below the first in 3 of 78 plain overlayers, and in 33 of 76 rebuilt layers. Those 33 differed by a median 3% of the mean reaction energy (0.04 eV), and four by over 10%. On the same structures and one k-point, VASP differed from our DFT code by a mean 0.7% in both 173 reaction energies (0.01 eV) and 100 removal energies (0.03 eV).", "lowest_structure_in_r²SCAN+rVV10": "The added atoms lie on the surface, and break none of its back bonds.", "reaction_energies_eV (negative is downhill)": [{"reaction": "O(surface) + 2 HCl(g) → 2 Cl(surface) + H₂O(g)", "mean_from_the_starting_surface": {"r²SCAN+rVV10": -2.34, "RPBE": -1.26, "rev-vdW-DF2": -2.03, "HSE06": -1.96}, "methods_on_its_sign": "they agree", "mean_from_1_to_2_in_the_cell": {"r²SCAN+rVV10": -2.24, "RPBE": -1.15, "rev-vdW-DF2": -1.94, "HSE06": -1.86}}, {"reaction": "O(surface) + Cl₂(g) → 2 Cl(surface) + 1/2 O₂(g)", "mean_from_the_starting_surface": {"r²SCAN+rVV10": -1.78, "RPBE": -0.71, "rev-vdW-DF2": -1.33, "HSE06": -1.3}, "methods_on_its_sign": "they agree"}], "taking_off_an_atom": {"about": "The energy to take one atom of the surface into the gas, alone or with ligands from within 5 Å. PET-MAD-S ranked up to 12 unlike atoms that have enough within that reach, mostly with only their own and the nearest others, and DFT relaxed what the easiest of those left behind. That had no further search, so each value is an upper bound on its reaction's energy in this cell. A lone atom was taken from a modified site. Bonds and moves are net changes, since a like atom can drop into the hole. Only these products were tried.", "from_this_surface": [{"leaves_as": "ZrCl₄(g)", "its_unpaired_electrons_in_r²SCAN+rVV10": 0, "energy_eV": {"r²SCAN+rVV10": 8.75, "RPBE": 4.37, "rev-vdW-DF2": 7.69, "HSE06": 7.08}, "methods_on_the_sign": "they agree", "bonds_cut": {"Zr–O": 6, "Zr–Cl": 8}, "its_ligands": "It had none of its 4 ligands, and took 4 from other atoms.", "atoms_tried": 1, "largest_move_of_the_rest_Å": 1.19, "with_the_rest_in_its_lowest_known_form": {"about": "Another calculation reached a lower structure of the remaining atoms, by taking ZrF₄ off the surface with O replaced by 2 F (2 in the cell). Getting there from this one may take several hops, which weren't calculated.", "energy_eV": {"r²SCAN+rVV10": 8.24, "RPBE": 3.86, "rev-vdW-DF2": 7.19, "HSE06": 6.55}}}]}, "the_modified_layer": {"about": "All in r²SCAN+rVV10, as means over each group. For the surface's own atoms, two numbers are the values before and after the modification. Bonds are judged by distance. A back bond joins two of the starting surface's atoms, other than H and terminal groups, and counts as broken once it's 25% longer or another atom has gone into it. ICOHP (more negative for a stronger covalent bond, and not a bond energy) and the bond order ICOBI come from our DFT code's own, still provisional projection, and compare only between bonds of the same elements. Bader's charges are left out where their basins are in doubt. Löwdin's depend on the projection, and show only trends.", "added_atoms": [{"atoms": "4 Cl, bonded to 2 Zr", "height_over_those_Å": 1.94, "Bader_charge_e": -0.7, "Löwdin_charge_e": -0.35, "Cl–Zr": {"length_Å": 2.686, "range_Å": [2.57, 2.98], "ICOHP_eV": -2.7, "ICOBI": 0.43}}], "lowest_and_highest_added_atom_over_the_starting_top_Å": [0.66, 0.88], "mean_distance_to_the_nearest_like_added_atom_Å": {"Cl": 3.84}, "the_surface's_atoms": [{"atoms": "4 Zr, bonded to 1 Cl of the added atoms", "rise_Å": -0.02, "Bader_charge_e": [2.65, 2.64], "change_of_Löwdin_charge_e": -0.04, "back_bonds_an_atom": {"before": 6.5, "kept": 6.0, "lost_in_the_exchange": 0.5}, "kept_back_bonds": {"to": "O", "length_Å": [2.168, 2.158], "ICOHP_eV": [-3.97, -4.03], "ICOBI": [0.522, 0.529]}}, {"atoms": "2 Zr, bonded to 2 Cl of the added atoms", "rise_Å": 0.01, "Bader_charge_e": [2.65, 2.65], "change_of_Löwdin_charge_e": -0.06, "back_bonds_an_atom": {"before": 6.0, "kept": 5.0, "lost_in_the_exchange": 1.0}, "kept_back_bonds": {"to": "O", "length_Å": [2.188, 2.137], "ICOHP_eV": [-3.92, -4.3], "ICOBI": [0.531, 0.585]}}], "broken_back_bonds_in_the_cell": 0}, "levels_eV": {"about": "The edges are the highest filled and lowest empty levels on the mesh, from the vacuum over the top face. The whole slab's are often states of its untreated back. They are a thin slab's, which may be surface states, and aren't the bulk's ionisation energy or electron affinity.", "edges": {"r²SCAN+rVV10": {"before": {"whole_slab": [-6.85, -2.73]}, "after": {"whole_slab": [-7.39, -3.43]}}, "HSE06": {"before": {"whole_slab": [-7.54, -2.34]}, "after": {"whole_slab": [-8.03, -3.04]}}}, "rise_of_the_vacuum_level_over_the_held_atoms'_potential": {"r²SCAN+rVV10": 0.68, "RPBE": 0.7, "rev-vdW-DF2": 0.62, "HSE06": 0.68}}, "other_structures": {"others_that_r²SCAN+rVV10_relaxed_to_within_0.01_to_0.2_eV_a_cell": 2, "some_with_other_sites_or_bonds (which needn't be the next lowest)": [{"r²SCAN+rVV10_energy_above_this_one_eV_a_cell": 0.77, "added_atoms": "4 Cl bonded to 2 Zr. Broken bonds of the surface's own: 1. New ones: 2."}]}, "structure": {"about": "Relaxed in r²SCAN+rVV10, in Cartesian Å, and without its 63 deepest atoms.", "cell": [[11.97, 0.0, 0.0], [-4.981, 11.115, 0.0], [0.0, 0.0, 28.0]], "added": ["Cl 8.40 3.27 11.69", "Cl 2.56 7.07 11.64", "Cl 0.49 2.68 11.49", "Cl 6.76 6.34 11.47"], "others": ["O 0.99 10.04 10.80", "O 3.34 1.73 10.31", "O 4.04 9.23 10.26", "O -2.31 5.53 10.23", "O -1.72 9.09 10.21", "O 4.11 5.29 10.04", "O 9.80 1.59 9.98", "O 5.83 1.58 9.97", "Zr -1.32 3.63 9.93", "Zr 4.97 7.33 9.91", "O 0.12 5.26 9.90", "Zr -0.48 11.00 9.90", "O 6.47 8.90 9.87", "O 0.32 0.18 9.68", "Zr 4.56 3.33 9.60", "Zr 5.26 10.74 9.59", "Zr -1.10 7.08 9.57", "Zr 7.74 2.08 9.49", "Zr 2.05 5.79 9.47", "Zr 2.11 9.25 9.39", "Zr -3.60 9.46 9.36", "O 6.54 3.92 9.31", "Zr 1.58 1.76 9.23", "O 0.83 7.62 9.23", "Zr 7.85 5.48 9.22", "O 2.45 3.76 8.88", "O 8.09 0.07 8.87", "O -3.18 7.47 8.82", "O 3.31 7.36 8.65", "O 8.98 3.68 8.63", "O -2.36 11.08 8.61", "O -0.20 2.81 8.43", "O 6.12 6.55 8.41", "O 0.47 10.33 8.29", "O 4.51 2.89 7.64", "O 5.25 10.39 7.63", "O -1.15 6.60 7.61", "O 7.31 2.00 7.29", "O 1.66 5.69 7.29", "O -3.99 9.41 7.27", "O 1.78 1.89 7.09", "O 8.10 5.59 7.08", "O 2.46 9.31 7.06"]}, "run_times": ["r²SCAN+rVV10 relaxation of the starting surface in our DFT code, with other functionals' single points (108 atoms): 527 s on 16 vCPUs (AMD EPYC).", "r²SCAN+rVV10 relaxations of a gas in our DFT code, with other functionals' single points, 5 runs (2 to 5 atoms): 93 to 800 s each on 8 vCPUs (AMD EPYC).", "relaxations with the treatment undone, on the learned potential PET-MAD-S (1.6): 149 s on 16 vCPUs (AMD EPYC).", "HSE06 single points in our DFT code, from r²SCAN+rVV10's states, 2 runs (108 to 110 atoms): 49 to 75 s each on one H200.", "basin hopping on the learned potentials PET-MAD-XS and PET-MAD-S (1.6), 2 runs (110 atoms): 911 to 1,221 s each on 16 vCPUs (AMD EPYC, Intel Xeon).", "r²SCAN+rVV10 relaxations of a coverage's candidates in our DFT code, with other functionals' single points (110 atoms): 2,531 s on 16 vCPUs (Intel Xeon).", "relaxations with a learned potential, and not DFT, 3 runs (110 atoms): 1 s each on one shared H100.", "r²SCAN+rVV10 relaxations of the surfaces that products leave behind, in our DFT code, with other functionals' single points (105 atoms): 767 s on 16 vCPUs (AMD EPYC)."]}